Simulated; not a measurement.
{"formula": "RbInBr3", "space_group": "P-3", "property": "relaxed structure and formation energy", "method": {"name": "r²SCAN+rVV10", "program": "dft"}, "notes": ["A learned potential took the relaxation's first steps, and DFT finished it. No distortion of lower symmetry was looked for, except any that an order of spins or orbitals brings, so the crystal may be unstable against one.", "The hull is built from a list of measured and predicted phases of these elements, in the same method. Most of those were relaxed by a learned potential and then loosely by DFT, which in a few left the potential's cell as it was.", "A label such as Rb1 counts that element's sites, in the structure's order.", "The formation energy is relative to bcc Rb, fcc In and solid Br₂.", "The gap of a halide in r²SCAN+rVV10 is typically 25 to 35% too narrow, by our tests."], "values": {"formation_energy_eV_per_atom": -1.4, "energy_above_hull_meV_per_atom": 0, "cohesive_energy_eV_per_atom": 2.98, "band_gap_eV": 2.87, "gap_is_direct": false, "least_direct_gap_eV": 2.95, "density_g_per_cm3": 4.12, "volume_Å3_per_atom": 35.47, "magnetic_order": "none", "dimensions_of_bonding": 3, "is_polar": false, "nearest_neighbours_Å": {"In–Br": 2.61, "Rb–Br": 3.35}, "neighbours": {"Rb1": "6 Br (3 at 3.35 and 3 at 3.41 Å)", "Rb2": "9 Br (3 at 3.55, 3 at 3.56 and 3 at 3.57 Å) [RbBr₉ tricapped trigonal prism]", "In1": "3 Br at 2.61 Å and 1 In at 2.74 Å [InBr₃, with angles of 97°]", "In2": "3 Br at 2.61 Å and 1 In at 2.74 Å [InBr₃, with angles of 96°]", "Br1": "1 In at 2.61 Å and 2 Rb at 3.35 and 3.55 Å", "Br2": "1 In at 2.61 Å and 3 Rb (1 at 3.41, 1 at 3.56 and 1 at 3.57 Å)"}, "lowest_mixture_of_other_formulas": [{"formula": "Rb3In2Br9", "space_group": "P6_3/mmc", "share_of_atoms": 0.467, "formation_energy_eV_per_atom": -1.471, "structure_is_from": "Alexandria"}, {"formula": "Rb3InBr6", "space_group": "Pnma", "share_of_atoms": 0.333, "formation_energy_eV_per_atom": -1.648, "structure_is_by_analogy": true}, {"formula": "InBr", "space_group": "Cmcm", "share_of_atoms": 0.2, "formation_energy_eV_per_atom": -0.741, "structure_is_from": "the Materials Project"}], "energy_above_that_mixture_meV_per_atom": -16}, "structure": {"cell": {"a": 8.669, "c": 10.901}, "sites": [["Rb", "2c", 0, 0, 0.227], ["Rb", "2d", "1/3", "2/3", 0.3708], ["In", "2d", "1/3", "2/3", 0.7444], ["In", "2d", "1/3", "2/3", 0.9953], ["Br", "6g", 0.0865, 0.3971, 0.118], ["Br", "6g", 0.1022, 0.3857, 0.624]], "relaxed_in": "r²SCAN+rVV10", "before_relaxation": {"source": "a calculated one from the Open Quantum Materials Database", "space_group": "P-3", "cell": {"a": 8.865, "c": 11.212}, "sites": [["Rb", "2c", 0, 0, 0.2242], ["Rb", "2d", "1/3", "2/3", 0.3721], ["In", "2d", "1/3", "2/3", 0.749], ["In", "2d", "1/3", "2/3", 0.9976], ["Br", "6g", 0.0902, 0.3983, 0.1166], ["Br", "6g", 0.1074, 0.3876, 0.6302]]}}, "notes_on_the_results": {"notes": ["Learned potentials relaxed some other structures of this formula and put them higher, and DFT didn't calculate them, so one may still be lower. The nearest are in space groups Fm-3m and R-3c, and are estimated to lie about 55 and 65 meV per atom higher.", "The relaxed crystal is itself among the listed phases, one built by analogy with a form of KInBr₃.", "No moments survive from a start with parallel spins.", "The band gap is indirect, from Γ to A. At their nearest, the two edges' k-points lie 0.29 Å⁻¹ apart. The least direct gap lies at a point near k = (0, 0, 0.44). Here k is in the reciprocal axes of the conventional cell."], "on_the_method": {"known_error": "On compounds with a large volume per atom in our tests, it missed measured formation enthalpies by 0.06 eV per atom and volumes by 1.7% on average. Its competing phases and elements may have used any of our builds. Put on one zero, their energies agreed within 0.13 meV per atom in nine of ten, but about one magnetic run in fifty ended in another state."}}, "run_times": {"relaxation_and_ground_state": ["The learned potential PET-MAD, first guess at the structure, which DFT may not use (20 atoms): 15 s on 4 vCPUs (AMD EPYC).", "r²SCAN+rVV10 single point (20 atoms, 18 k-points, spin-polarised): 7 s on 16 vCPUs (AMD EPYC).", "r²SCAN+rVV10 relaxation, 2 runs (20 atoms): 7 s (72 k-points, 2 steps) and 14 s (18 k-points, 7 steps) on 16 vCPUs.", "r²SCAN+rVV10 single point with band energies, 2 runs (20 atoms, 18 k-points): 8 s (bands at 14 k-points) and 11 s (bands at 37 k-points) on 16 vCPUs (AMD EPYC).", "Together these used 14 vCPU-minutes."]}}